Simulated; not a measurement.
{"formula": "MgAl2(AsO4)2(OH)2·8H2O", "space_group": "P-1", "property": "elastic stiffness", "method": {"name": "r²SCAN, from the stresses under strains of about 1% with the atoms relaxed, at 0 K", "program": "dft", "known_error": "In our tests of r²SCAN on semiconductors and insulators without moments, the bulk modulus was typically 6% from the measured one (167 crystals), and the shear modulus 4%, mostly too high (57)."}, "notes": ["The constants are the independent ones, in Voigt's notation, with x along a and y in the plane of a and b.", "The first three moduli are a polycrystal's, as Hill's means of Reuss's and Voigt's bounds, and they give the sound speeds and the Debye temperature. The hydrostatic bulk modulus is a single crystal's, in the limit of zero pressure. The minimum conductivity is Cahill's estimate of what vibrations alone would carry in the same solid fully disordered, at high temperature, and isn't the crystal's.", "An elastically stable crystal can still have unstable vibrations.", "The remaining notes are on the crystal's structure and ground state.", "The gap in r²SCAN is typically 20 to 30% too narrow, by our tests."], "structure": {"cell": {"a": 5.381, "b": 6.982, "c": 10.35, "alpha": 97.6, "beta": 101.93, "gamma": 110.14}, "sites": [["Mg", "1a", 0, 0, 0], ["Al", "1f", 0.5, 0, 0.5], ["Al", "1h", 0.5, 0.5, 0.5], ["H", "2i", 0.0628, 0.585, 0.2588], ["H", "2i", 0.0933, 0.6492, 0.8193], ["H", "2i", 0.183, 0.671, 0.5124], ["H", "2i", 0.1927, 0.3955, 0.9492], ["H", "2i", 0.3147, 0.9426, 0.2046], ["H", "2i", 0.3141, 0.4046, 0.1014], ["H", "2i", 0.3403, 0.5037, 0.722], ["H", "2i", 0.4158, 0.3127, 0.6751], ["H", "2i", 0.4743, 0.9974, 0.8804], ["As", "2i", 0.0169, 0.9268, 0.6664], ["O", "2i", 0.1055, 0.5103, 0.8069], ["O", "2i", 0.1033, 0.9052, 0.828], ["O", "2i", 0.1295, 0.3134, 0.4366], ["O", "2i", 0.1876, 0.9356, 0.3496], ["O", "2i", 0.2441, 0.3139, 0.0121], ["O", "2i", 0.3095, 0.061, 0.6272], ["O", "2i", 0.329, 0.9547, 0.113], ["O", "2i", 0.3731, 0.7157, 0.5085], ["O", "2i", 0.4808, 0.4686, 0.6866]], "relaxed_in": "r²SCAN", "starting_structure": "a measured one from the Crystallography Open Database"}, "values": {"bulk_modulus_GPa": 57.2, "shear_modulus_GPa": 32.4, "young_modulus_GPa": 81.8, "poisson_ratio": 0.26, "elastically_stable": true, "elastic_constants_GPa": {"C11": 133, "C12": 38.2, "C13": 32.8, "C22": 116, "C23": 22.5, "C33": 98.8, "C44": 20.9, "C55": 30.6, "C66": 36.0, "C14": 1.6, "C15": -0.8, "C16": 3.7, "C24": -8.4, "C25": 1.5, "C26": -1.6, "C34": -11.4, "C35": -0.1, "C36": -1.7, "C45": 0.2, "C46": 1.8, "C56": -2.6}, "density_g_per_cm3": 2.55, "hydrostatic_bulk_modulus_GPa": 55.0, "bulk_modulus_bounds_GPa": [55.0, 59.4], "shear_modulus_bounds_GPa": [30.4, 34.4], "universal_anisotropy_index": 0.74, "bulk_over_shear_modulus": 1.76, "young_moduli_along_x_y_z_GPa": [110, 100, 83.3], "linear_compressibilities_along_x_y_z_per_TPa": [3.58, 6.35, 8.27], "longitudinal_sound_speed_km_per_s": 6.28, "transverse_sound_speed_km_per_s": 3.57, "mean_sound_speed_km_per_s": 3.97, "debye_temperature_K": 579, "minimum_lattice_thermal_conductivity_W_per_m_K": 1.8}, "measured": ["Measured: density 2.46 g/cm³ (maghrebite, triclinic, X-ray density from cell)."], "ground_state": {"method": "r²SCAN", "program": "dft", "energy_above_hull_meV_per_atom": 0, "magnetic_order": "none"}, "run_times": {"this_property": ["r²SCAN relaxation in a fixed cell for the elastic constants, 12 runs (41 atoms, 64 k-points): from 9 s (1 step) to 51 s (7 steps) on 16 vCPUs, summing to 5.7 min.", "r²SCAN relaxation in a fixed cell for the elastic constants (41 atoms, 64 k-points, 6 steps): 4 s on one H100 GPU.", "Together these used 91 vCPU-minutes and 4 s of an H100."]}}